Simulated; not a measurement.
{"material": "amorphous As₄₀Ge₂₀Se₄₀", "nominal_atomic_percent": {"As": 40.0, "Ge": 20.0, "Se": 40.0}, "how_its_cells_were_made": "A learned potential (a NEP) cooled 6 melts of about 100 atoms (starting temperature 1200 K) at 0.7 K/ps, under 0.3 GPa, and another, PET-MAD, annealed them. VASP, in r²SCAN+rVV10 without spin, then relaxed each glass's atoms and volume at 0 K. The melts were cooled under a load, which was chosen to bring six trial glasses near their measured densities. So fast a quench leaves more disorder than a real glass has, and the composition may really crystallise or unmix.", "cell": "Number 4 of 6. One cell's values scatter about the glass's.", "atoms_in_the_cell": {"As": 40, "Ge": 20, "Se": 40}, "structure": {"method": "A learned potential's quench, last relaxed in r²SCAN+rVV10 by our DFT code.", "cubic_cell_side_angstrom": 14.033, "positions_angstrom": {"As": [[13.47, 9.5, 12.42], [8.47, 7.51, 13.99], [5.09, 7.11, 7.46], [13.57, 1.09, 3.08], [0.56, 11.79, 9.5], [5.24, 4.31, 9.59], [12.72, 11.39, 11.06], [13.08, 1.46, 11.83], [11.9, 2.33, 6.18], [0.26, 7.34, 3.62], [3.91, 12.49, 13.87], [12.0, 8.09, 4.39], [2.36, 13.01, 1.7], [2.97, 0.96, 4.31], [8.64, 1.74, 0.14], [9.43, 9.86, 1.81], [8.45, 3.31, 5.2], [11.48, 6.75, 12.61], [10.79, 3.79, 4.4], [2.95, 2.5, 1.48], [10.12, 8.87, 12.71], [2.83, 6.66, 6.66], [9.38, 8.75, 10.33], [10.99, 2.52, 0.54], [3.37, 2.91, 8.73], [13.85, 13.89, 6.47], [11.15, 1.36, 2.72], [2.22, 2.91, 10.89], [11.47, 8.55, 2.1], [2.28, 13.63, 6.37], [1.9, 9.78, 9.16], [3.77, 10.66, 10.57], [4.31, 0.64, 12.68], [2.28, 11.98, 12.08], [4.53, 6.71, 9.85], [7.9, 10.75, 10.52], [9.87, 4.65, 1.24], [9.34, 5.46, 12.94], [6.05, 4.84, 7.28], [5.19, 2.05, 0.49]], "Ge": [[10.64, 13.17, 1.75], [4.49, 9.7, 3.52], [0.47, 4.58, 10.52], [7.83, 0.85, 10.66], [8.71, 6.58, 5.76], [0.41, 8.35, 10.5], [2.02, 4.49, 7.38], [2.11, 11.45, 5.3], [11.65, 6.39, 1.02], [9.53, 1.19, 8.16], [5.58, 11.59, 7.5], [0.12, 13.85, 1.08], [3.61, 5.24, 4.72], [11.44, 9.87, 9.58], [13.37, 11.65, 7.41], [6.46, 7.93, 12.69], [5.45, 5.58, 1.01], [6.21, 0.49, 4.92], [7.71, 8.52, 3.1], [2.35, 10.82, 2.92]], "Se": [[8.84, 13.36, 0.22], [13.87, 4.8, 8.26], [12.59, 3.84, 11.73], [4.71, 13.43, 3.48], [6.62, 10.3, 12.51], [0.33, 10.03, 5.99], [13.27, 13.07, 4.29], [7.56, 5.31, 4.12], [4.1, 10.17, 6.05], [0.5, 9.43, 2.32], [0.73, 1.16, 10.17], [7.75, 1.7, 3.52], [0.53, 1.78, 13.77], [9.57, 13.49, 9.78], [6.76, 9.83, 8.57], [8.95, 2.5, 11.89], [4.65, 2.14, 5.66], [6.47, 10.69, 2.9], [5.42, 3.95, 13.13], [10.07, 11.57, 3.4], [12.66, 7.88, 8.98], [3.14, 4.73, 1.88], [6.39, 13.57, 12.01], [7.27, 1.9, 8.6], [1.54, 3.75, 5.16], [4.43, 7.42, 13.69], [13.81, 5.78, 1.84], [8.29, 5.58, 7.88], [8.58, 8.86, 5.47], [1.63, 10.02, 13.27], [10.3, 0.47, 6.04], [12.47, 12.39, 0.37], [11.12, 5.95, 5.61], [7.24, 12.9, 6.38], [4.55, 7.39, 3.47], [11.11, 2.94, 8.38], [4.1, 12.58, 9.08], [11.07, 11.13, 7.59], [6.83, 6.91, 10.59], [1.44, 6.48, 11.54]]}}, "density": {"method": "The volume that VASP's r²SCAN+rVV10 gave after the learned potential's quench.", "known_error": "It was about 4% under the measured density in 32 chalcogenide glasses and films.", "g_per_cm3": 4.57}, "thermal_conductivity": {"method": "Calculated by the harmonic theory of Allen and Feldman, in r²SCAN+rVV10 without spin, by our plane-wave PAW DFT code. That relaxed the cell's atoms again at its volume, to 0.003 eV/Å, and found its force constants by perturbation theory, at 300 eV and Γ. They were interpolated to 4×4×4 wavevectors. The long-ranged forces of the Born charges are left out in this cell, where the filled and empty levels at that k-point, which may be a defect's, lie within 0.5 eV, and the levels there are smeared by 0.05 eV. A mode's diffusivity sums its couplings to the others by the heat flux, and we gave that sum's delta function a Gaussian's standard deviation of 0.43 meV, which is four spacings of the lower half of the modes. The modes have Bose–Einstein statistics, and the structure is frozen at every temperature. Anharmonicity, the long free paths of sound waves, any electrons' heat and a film's interfaces are left out.", "known_error": "It usually reads low, and it failed its check on changes. For about 35 chalcogenide glasses and films at room temperature, it gave a median of about 0.75 of the measured value, and 0.6 to 1.15 for eight in ten. Most bulk selenides read about 0.7, as did Ge₂Sb₂Te₅, the best-measured film, while one laboratory's films and two Te-rich glasses mostly read high. It followed the changes among bulk Ge–Ga–Se glasses, but among like tellurides it did worse than assuming none. Other temperatures are unchecked, and many such glasses soften or crystallise below 600 K.", "at_300_k_w_per_m_k": 0.166, "along_x_y_and_z_at_300_k_w_per_m_k": [0.163, 0.171, 0.165], "by_temperature_w_per_m_k": {"100 K": 0.149, "150 K": 0.159, "200 K": 0.163, "250 K": 0.165, "300 K": 0.166, "400 K": 0.167, "500 K": 0.168, "600 K": 0.168}}, "run_times": ["r²SCAN+rVV10 relaxation, perturbation theory and Allen–Feldman sums in our DFT code (100 atoms): 999 s on 16 vCPUs (AMD EPYC)."]}